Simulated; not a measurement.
{"formula": "LiLa2TaO6", "space_group": "P2_1/c", "property": "quasiparticle band gap", "method": {"name": "G₀W₀ from r²SCAN with the DFT code's correction for the incomplete basis and the self-energy's off-diagonal terms, without phonons or spin–orbit coupling, but for the values that name the coupling", "program": "The DFT code, with the basis correction and the off-diagonal terms from", "known_error": "In our tests on 3 compounds of La or Th, G₀W₀ from r²SCAN with the basis correction and the off-diagonal terms missed 3 measured band gaps by 0.4 eV on average (by 7% in the median) and by 0.6 at worst, and was always too wide. Spin–orbit coupling was included in those tests."}, "notes": ["For the gap with spin–orbit coupling, each band edge is moved as the coupling moves it in r²SCAN.", "Excitons absorb light below this gap: by some tens of meV in a covalent semiconductor, by up to several tenths of an eV in an oxide, and by 1 to 4 eV where molecular ions or separate groups, such as NO₂⁻ or VO₄³⁻, hold them.", "Coordinates of k are in the reciprocal axes of the conventional cell."], "caution": "Some of these results are doubtful; see the notes after them.", "values": {"band_gap_eV": 6.12, "gap_type": "indirect", "valence_top_at": "zone-boundary point k = (0, 0.5, 0)", "conduction_bottom_at": "near k = (0.33, 0, 0)", "least_direct_gap_eV": 6.18, "least_direct_gap_at": "zone-boundary point k = (0.5, 0, 0)", "numerical_error_eV": 0.26, "quasiparticle_weight_at_valence_top": 0.77, "quasiparticle_weight_at_conduction_bottom": 0.81, "gap_between_the_same_states_in_r²SCAN_eV": 4.56, "gap_between_the_same_states_with_bare_exchange_eV": 15.5, "band_gap_with_spin_orbit_eV": 6.11, "gap_type_with_spin_orbit": "indirect, but nearly direct", "conduction_bottom_with_spin_orbit_at": "zone-boundary point k = (0.5, 0, 0)", "least_direct_gap_with_spin_orbit_eV": 6.14}, "structure": {"cell": {"a": 5.625, "b": 5.774, "c": 9.723, "beta": 125.03}, "sites": [["Li", "2a", 0, 0, 0], ["La", "4e", 0.2378, 0.0498, 0.7481], ["Ta", "2d", 0.5, 0, 0.5], ["O", "4e", 0.1684, 0.1905, 0.454], ["O", "4e", 0.26, 0.7163, 0.4478], ["O", "4e", 0.354, 0.0313, 0.2602]], "relaxed_in": "r²SCAN", "starting_structure": "a calculated one from the Open Quantum Materials Database"}, "ground_state": {"method": "r²SCAN", "program": "dft", "energy_above_hull_meV_per_atom": 3, "band_gap_eV": 4.47, "band_gap_with_spin_orbit_eV": 4.46, "magnetic_order": "none"}, "notes_on_the_results": {"notes": ["In r²SCAN the conduction-band bottom is at Γ, where G₀W₀'s band is too near its own bottom to tell which is lower.", "In r²SCAN, G₀W₀'s two edge states lie 0.09 eV farther apart than r²SCAN's own band edges.", "On 24 k-points, with the screening and the empty bands cut off at 100 eV, G₀W₀'s gap is an unconverged 6.25 eV between the two states that form the edges with the basis correction, but before the bands mix. Extrapolating the mesh, from 8 and 24 points, changes that by 0.00 eV. The DFT code's own correction for the incomplete basis, taken from two further runs on that finer mesh, one without it and one with it and with the program's own choice of bands and screening cutoff, changes it by +0.09 eV. The self-energy's off-diagonal terms, which let the bands mix, are from one more run on that mesh, with more bands, and change the gap by −0.21 eV. The numerical error is about ±0.26 eV, mostly from the basis. The basis's share of that error isn't measured for this crystal, but is taken as 40% of the correction, and at least 0.25 eV. That of the mixing is taken as 1% of the gap.", "r²SCAN can mix the empty f levels of La with the d levels, which the off-diagonal terms can undo.", "The weights Z, the gaps between the same states and any remark on the bands' order are for the states before they mix.", "The compact f levels of La converge very slowly with the basis in GW, so where they form a band edge, the gap rests on the DFT code's correction for that basis, and may be off by a few tenths of an eV.", "Spin–orbit coupling changes r²SCAN's gap by under 0.02 eV.", "The quasiparticle equation is linearised, but for the off-diagonal terms' effect, which is the difference between its roots with and without them. The weights Z are from the runs without the basis correction.", "The DFT code gives the quasiparticle levels and their correction for the basis, and our own scripts extrapolate them in k-points and interpolate them onto a denser mesh of k-points."]}, "run_times": {"this_property": ["G₀W₀@r²SCAN quasiparticle energies with their ground state (20 atoms, 8 k-points, 661 bands, 100 eV screening cutoff): 42 s on 4 vCPUs (Intel Xeon).", "G₀W₀@r²SCAN quasiparticle energies with their ground state (20 atoms, 24 k-points, 661 bands, 100 eV screening cutoff): 44 s on 16 vCPUs (AMD EPYC).", "r²SCAN single point with band energies, 2 runs (20 atoms, 36 k-points): 11 s (bands at 1 k-point) and 12 s (bands at 8 k-points) on 4 vCPUs.", "G₀W₀@r²SCAN quasiparticle energies without the basis correction, with their ground state (20 atoms, 24 k-points, 661 bands, 100 eV screening cutoff): 5.9 min on 4 vCPUs (Intel Xeon).", "G₀W₀@r²SCAN quasiparticle energies with the basis correction, with their ground state (20 atoms, 24 k-points, 478 bands, 101 eV screening cutoff): 5.4 min on 4 vCPUs (Intel Xeon).", "G₀W₀@r²SCAN quasiparticle energies with the basis correction and off-diagonal terms, with their ground state (20 atoms, 24 k-points, 606 bands, 101 eV screening cutoff): 10 min on 4 vCPUs (Intel Xeon).", "r²SCAN+SOC single point with band energies (20 atoms, 36 k-points, with a search for the band edges over many further k-points): 9 s on 16 vCPUs (AMD EPYC).", "Together these used 1.8 vCPU-hours."]}}